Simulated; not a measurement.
{"material": "amorphous Nb₄₈Hf₃₀Ta₁₄Ti₈ oxide", "family": "optical oxide films and glasses", "design": {"base": "Nb", "second": "Ti", "second_percent": 8, "third": "Ta", "third_percent": 14, "fourth": "Hf", "fourth_percent": 30}, "nominal_atomic_percent": {"Hf": 9.06, "Nb": 14.5, "O": 69.79, "Ta": 4.23, "Ti": 2.42}, "method": "One cell of this glass, which learned potentials quenched from the melt and DFT then relaxed. One cell's values scatter about the glass's. Springs kept the hot anions from pairing. So fast a quench leaves more disorder than a real glass has, and the composition may really crystallise or unmix. VASP then calculated the cells in r²SCAN+rVV10 at one k-point, without spin. A cell counts as relaxed if no force is over 0.15 eV/Å. A learned potential proposes how the ions follow a strain or a field, and directions in which it slides are pinned. That can leave one cell's modulus a fifth too high. The moduli are Voigt's averages, an upper bound. Neighbours are counted within 1.32 times the cation's usual distance to its three nearest anions, and their means are over the cations. The mean bond length averages each kind of bond's median. The formation energy is from the elements' crystals and molecules, whose runs had their own cutoff and k-meshes, with no correction. The electrons' responses are plain r²SCAN's. The spectrum is of independent electrons on a finer mesh, with the empty bands raised by HSE06's shift. Tauc's line is fitted where α is 30,000 to 200,000 per cm, and no gap is given where it ends well below the cells' lowest transitions. The index is at 633 nm, from ε∞ in a finite field, with that spectrum's dispersion.", "check_against_measurements": {"summary": "Against measurements on dense films and bulk glasses of oxides and oxynitrides, this method's mean error, and its root-mean-square error in a change, were: density 1% low and 5% (45 cases); Young's modulus 18% low and 21% (29 cases); index 1% high and 3% (34 cases); dielectric constant κ 3% low and 37% (76 cases); Tauc gap 13% low and 23% (31 cases, and 1 with no value). Over amorphous materials of all sorts, they were 1% high and 2% for 50 bond lengths, and 1% high and 13% for 53 coordination numbers. No formation energy or thermal conductivity was compared.", "properties": {"density": {"bar": "met", "least_change_taken_as_resolved": "12%"}, "Young's modulus": {"bar": "missed, with an error in a change of 21% (23% among films), against a bar of 11% and 64% for predicting no change", "least_change_taken_as_resolved": "26%"}, "refractive index": {"bar": "missed, with an error in a change of 4.1% among films, against a bar of 3.5% and 19% for predicting no change", "least_change_taken_as_resolved": "7%"}, "dielectric constant κ": {"bar": "missed, with an error in a change of 37% (45% among films), against a bar of 15% and 90% for predicting no change", "least_change_taken_as_resolved": "57%"}, "Tauc gap": {"bar": "missed, with an error in a change of 23%, against a bar of 9% and 39% for predicting no change", "least_change_taken_as_resolved": "26%"}, "mean bond length": {"bar": "missed, with an error in a change of 2.7% among films, against a bar of 2% and 22% for predicting no change", "least_change_taken_as_resolved": "4%"}, "mean coordination number": {"bar": "missed, with an error in a change of 13% (15% among films), against a bar of 10% and 69% for predicting no change", "least_change_taken_as_resolved": "17%"}}}, "atoms_in_the_cell": {"Hf": 9, "Nb": 14, "O": 69, "Ta": 4, "Ti": 3}, "density_g_per_cm3": 5.896, "youngs_modulus_gpa": 100.791, "mean_coordination": 5.9, "mean_bond_length_angstrom": 1.987, "formation_energy_ev_per_atom": -3.146, "static_dielectric_constant": 20.642, "refractive_index": 2.119, "tauc_gap_ev": 4.226, "bulk_modulus_gpa": 78.206, "shear_modulus_gpa": 39.212, "electronic_dielectric_constant": 4.287, "hse06_gap_between_levels_at_gamma_ev": 4.396, "failures": [], "structure_from_the_learned_potential": {"cubic_cell_side_angstrom": 11.189, "positions_angstrom": {"Hf": [[7.211, 5.423, 10.313], [0.424, 3.395, 5.404], [2.704, 7.028, 2.919], [6.609, 11.032, 5.554], [3.596, 10.805, 6.811], [2.538, 2.19, 0.254], [2.984, 3.666, 3.204], [9.32, 0.763, 3.885], [4.313, 2.877, 6.177]], "Nb": [[1.125, 9.794, 4.878], [9.189, 7.73, 10.372], [4.915, 9.618, 2.083], [5.906, 5.964, 2.598], [9.107, 6.007, 4.48], [8.229, 3.619, 1.709], [0.273, 4.53, 2.106], [6.587, 5.538, 6.566], [1.46, 2.128, 8.434], [7.909, 11.162, 0.41], [4.288, 4.578, 9.088], [4.759, 8.374, 5.159], [9.197, 1.052, 7.21], [5.606, 1.793, 9.7]], "O": [[9.258, 11.126, 1.976], [1.182, 8.209, 3.713], [5.695, 3.549, 10.389], [6.029, 9.457, 4.173], [0.644, 3.117, 3.368], [1.847, 3.919, 1.248], [6.114, 3.964, 5.828], [7.161, 0.779, 9.991], [5.379, 9.741, 6.575], [8.658, 10.902, 5.454], [8.212, 3.613, 10.905], [1.106, 0.997, 1.182], [9.696, 7.654, 3.934], [2.253, 0.003, 5.268], [10.513, 8.315, 9.033], [0.573, 2.784, 10.114], [9.507, 10.609, 8.085], [4.655, 11.146, 8.704], [6.622, 10.09, 1.107], [5.155, 6.016, 10.367], [3.779, 9.949, 0.664], [9.688, 1.254, 11.076], [9.151, 2.478, 2.812], [5.6, 7.669, 1.912], [9.239, 5.891, 10.064], [0.452, 6.443, 1.844], [3.72, 8.625, 9.701], [8.406, 5.924, 6.305], [5.243, 2.605, 8.085], [4.906, 0.208, 2.726], [7.389, 1.077, 7.11], [3.649, 8.943, 3.314], [2.486, 3.266, 5.2], [5.616, 7.117, 6.373], [7.399, 7.563, 10.107], [7.122, 6.108, 4.09], [6.649, 3.777, 2.772], [9.461, 7.695, 1.061], [10.631, 5.07, 5.132], [1.883, 5.33, 3.553], [0.829, 3.493, 7.369], [2.934, 1.635, 7.336], [11.03, 10.812, 4.03], [4.006, 4.681, 7.275], [9.029, 9.897, 10.866], [0.369, 10.388, 10.241], [6.502, 5.118, 8.4], [10.106, 1.945, 5.574], [4.257, 5.103, 2.342], [3.881, 2.417, 1.794], [4.405, 6.743, 4.142], [2.858, 5.812, 9.471], [7.064, 1.107, 3.948], [7.043, 1.789, 1.316], [2.176, 0.803, 9.945], [7.183, 5.534, 1.168], [9.333, 5.026, 2.832], [2.195, 10.109, 8.307], [3.099, 8.916, 5.857], [4.364, 1.046, 10.926], [10.344, 3.877, 0.801], [4.907, 0.931, 5.842], [4.671, 2.869, 4.101], [9.395, 2.443, 8.515], [3.1, 3.192, 9.685], [0.225, 9.441, 1.595], [2.895, 7.203, 0.981], [0.314, 9.338, 6.495], [0.311, 0.777, 7.843]], "Ta": [[3.433, 10.518, 9.95], [0.127, 9.913, 8.362], [5.711, 1.92, 2.76], [10.949, 11.017, 0.7]], "Ti": [[9.912, 2.837, 10.268], [10.731, 7.929, 2.346], [3.633, 7.047, 10.544]]}}, "structure_relaxed_by_dft": {"cubic_cell_side_angstrom": 11.117, "positions_angstrom": {"Hf": [[7.189, 5.419, 10.249], [0.418, 3.421, 5.416], [2.674, 6.937, 2.835], [6.578, 10.956, 5.521], [3.575, 10.739, 6.75], [2.514, 2.219, 0.238], [2.904, 3.608, 3.188], [9.281, 0.78, 3.885], [4.299, 2.873, 6.12]], "Nb": [[1.142, 9.716, 4.825], [9.176, 7.671, 10.294], [4.884, 9.548, 2.08], [5.806, 5.893, 2.609], [9.008, 6.015, 4.494], [8.146, 3.609, 1.684], [0.205, 4.514, 2.173], [6.494, 5.45, 6.51], [1.459, 2.138, 8.383], [7.89, 11.08, 0.415], [4.329, 4.547, 8.991], [4.717, 8.294, 5.12], [9.129, 1.05, 7.19], [5.591, 1.749, 9.62]], "O": [[9.214, 11.058, 1.977], [1.173, 8.12, 3.695], [5.625, 3.502, 10.345], [5.992, 9.367, 4.119], [0.609, 3.056, 3.393], [1.776, 3.874, 1.274], [6.165, 3.845, 5.748], [7.165, 0.769, 9.923], [5.343, 9.663, 6.524], [8.629, 10.836, 5.455], [8.135, 3.581, 10.823], [1.152, 0.987, 1.202], [9.59, 7.671, 3.947], [2.276, 0.011, 5.188], [10.5, 8.232, 8.957], [0.581, 2.774, 10.084], [9.446, 10.54, 8.079], [4.656, 0.0, 8.636], [6.57, 10.029, 1.105], [5.123, 5.974, 10.29], [3.735, 9.858, 0.655], [9.651, 1.248, 11.023], [9.074, 2.484, 2.81], [5.535, 7.589, 1.886], [9.228, 5.829, 10.005], [0.471, 6.404, 1.845], [3.778, 8.593, 9.552], [8.323, 5.881, 6.31], [5.177, 2.643, 8.037], [4.807, 0.187, 2.753], [7.309, 1.064, 7.104], [3.604, 8.825, 3.294], [2.459, 3.284, 5.207], [5.569, 7.074, 6.338], [7.378, 7.521, 10.014], [7.03, 6.042, 4.106], [6.54, 3.757, 2.743], [9.39, 7.615, 1.066], [10.56, 5.092, 5.089], [1.816, 5.276, 3.557], [0.808, 3.542, 7.379], [2.908, 1.642, 7.269], [10.975, 10.747, 3.979], [4.143, 4.753, 7.14], [9.017, 9.813, 10.81], [0.42, 10.309, 10.192], [6.49, 5.043, 8.358], [10.037, 1.964, 5.565], [4.137, 5.073, 2.283], [3.871, 2.411, 1.759], [4.377, 6.627, 4.113], [2.87, 5.79, 9.305], [7.02, 1.075, 3.907], [7.003, 1.779, 1.306], [2.171, 0.824, 9.864], [7.136, 5.493, 1.17], [9.242, 5.019, 2.843], [2.194, 10.056, 8.247], [3.056, 8.845, 5.822], [4.363, 1.017, 10.872], [10.238, 3.868, 0.817], [4.897, 0.931, 5.81], [4.602, 2.84, 4.066], [9.341, 2.462, 8.463], [3.072, 3.202, 9.593], [0.247, 9.359, 1.599], [2.832, 7.163, 0.893], [0.311, 9.286, 6.435], [0.307, 0.78, 7.773]], "Ta": [[3.428, 10.464, 9.891], [0.144, 9.853, 8.298], [5.644, 1.898, 2.723], [10.914, 10.947, 0.711]], "Ti": [[9.861, 2.845, 10.214], [10.64, 7.88, 2.355], [3.605, 7.017, 10.399]]}}, "run_times": ["melt and quench on the learned potential PET-MAD-S 1.6 (with VASP's single points, to correct its pressure), 6 runs (96 to 103 atoms): 5,033 to 9,786 s each on 4 vCPUs (AMD EPYC).", "r²SCAN+rVV10 relaxation in VASP, 6 runs (96 to 103 atoms): 759 to 3,354 s each on 16 vCPUs (AMD EPYC, Intel Xeon).", "r²SCAN response to a field in VASP, 4 runs (96 to 103 atoms): 2,260 to 4,670 s each on 16 vCPUs (AMD EPYC, Intel Xeon).", "r²SCAN+rVV10 force constants in VASP, 4 runs (96 to 103 atoms): 520 to 2,391 s each on 16 vCPUs (AMD EPYC, Intel Xeon).", "r²SCAN+rVV10 elastic constants in VASP, 5 runs (96 to 103 atoms): 941 to 2,100 s each on 16 vCPUs (AMD EPYC, Intel Xeon).", "HSE06 levels in VASP, 4 runs (96 to 103 atoms): 150 to 534 s each on 16 vCPUs (AMD EPYC, Intel Xeon).", "r²SCAN optical spectrum in VASP, 4 runs (96 to 103 atoms): 590 to 1,014 s each on 16 vCPUs (AMD EPYC).", "r²SCAN response to a field in VASP (again, by damped steps, as the Born charges had missed their sum rule) (103 atoms): 6,257 s on 16 vCPUs (AMD EPYC).", "r²SCAN+rVV10 elastic constants in VASP, with no result: 2,054 s on 16 vCPUs (AMD EPYC)."]}